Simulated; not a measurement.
{"fragment": "RuO4", "formula": "RuO4", "covered_by": "I*, 4 in the cell, or 4.1 a nm²", "face": "CsCl-type RuSi(110)", "about": "Part of a network of reactions for the thermal atomic layer deposition of RuSi on itself. The slab was cut from the crystal at rev-vdW-DF2's lattice (a = 2.931 Å), and is 6.3 Å thick, with its lowest 50% of atoms held and Ru and Si outermost. In rev-vdW-DF2 it had the lowest surface energy of 8 endings of 5 low-index faces that aren't polar, each in its smallest cell, at chemical potentials midway between those of the film's equilibria with its two neighbouring solids. In rev-vdW-DF2's tests of this slab with Cl, CO and an adatom, a finer k-mesh than the energies' moved an energy of adsorption by up to 0.03 eV (1.5%), a wider cell (where the site was the same) by 0.02 eV (1.1%), and more held layers by 0.04 eV (2.2%), where the percentages are of those energies' mean size. The film is taken to be this form of the crystal, though it may grow in another, or be amorphous.", "method": "Plane-wave PAW DFT in our DFT code. rev-vdW-DF2 made the structures and vibrations, from starts that learned potentials proposed, and r²SCAN+rVV10, optB88-vdW and RPBE are single points on those structures. optB88-vdW is close kin to rev-vdW-DF2, so their agreement shows little. RPBE has no dispersion, so it binds large fragments too weakly, to the slab and to each other. A star marks what is adsorbed. Energies are electronic, with no zero-point energy unless they say so. PET-MAD ran with D3 dispersion. The slab is Ru32Si32, with its lowest 32 atoms held, in a cell of 0.97 nm² by 22.5 Å, with a dipole correction. Its k-mesh is 2×2 shifted for structures and 3×3 for energies, which are extrapolated from a Gaussian smearing of 0.2 eV. Each energy had a search for lower electronic states. rev-vdW-DF2's also tested for a magnet, and the other methods have spin only where it found one. In a bond or a structure the slab's atoms are marked (s) and the layer's (l), and z is from the slab's highest atom under the layer alone. Atoms count as bonded within 1.22 times the sum of their covalent radii plus 0.1 Å, and hollows of different stacking aren't told apart. Wavenumbers are with the slab held still, so by the reduced mass the stretch of a bond to one of its atoms is too low, by up to about half where that atom is much the lighter. The layer is held still too, so the stretch of a heavy atom's bond to one of its light atoms can be several times too low. The layer's copies are spectators, and whatever the equation names is added to them. Every structure has that same count, which stay whole on the slab but are arranged anew, and its energy is taken against the layer alone, as its own search arranged it, which needn't be the lowest way. What is added can squeeze the spectators into the rest of a small cell, which can cost more than on a wide face at this coverage. Only a metal atom that is added, bare or in a complex, may bond to spectators, and not if one of its ligands is their like. Any other bond to one counts as another species, and so as another step. Whether such a layer would form, or last at a process's temperature, isn't tested here.", "the_layer_alone_in_rev-vdW-DF2": {"copies_by_their_bonds": {"I to 2 Ru and 1 Si": 4}}, "known_errors": ["Against 9 binding energies of H, O and small molecules on Ru, Rh and Ir, derived from measurements, the mean absolute error was 0.33 eV (29% of the mean size) in rev-vdW-DF2, 0.49 (43%) in r²SCAN+rVV10, 0.33 (29%) in optB88-vdW and 0.29 (25%) in RPBE. In rev-vdW-DF2, all of them were too strong. RPBE's error is mostly that of NH₃ and two alkanes, which it binds too weakly or not at all. In rev-vdW-DF2, 7 differences between them of over 0.2 eV (0.61 on average) were 25% off, and 100% had the right sign. So rev-vdW-DF2 missed our pass mark (0.2 eV and 25%, with differences under 50% off and 85% right in sign). Trends between faces are barely tested. No measured case had a halogen, a precursor or a large ligand, or was on Mo or a compound.", "In all 26 whole reactions that were checked against tabulated enthalpies (of metal halides, carbonyls and RuO₄), all four methods put the way from the gaseous precursor to the film too far uphill, by a mean 1.6 to 1.9 eV a molecule (47% to 57% of the mean size). Their spread doesn't show this error, and how it's shared among the steps is unknown.", "That check is of clean faces. Among spectators only two values were checked, water's binding among O on Ru and CO's barrier to burning among O on Rh (with 0.44 of a layer, against the measured 0.5), and the mean absolute error was 0.18 eV (20% of the mean size) in rev-vdW-DF2, 0.33 (37%) in r²SCAN+rVV10, 0.18 (21%) in optB88-vdW and 0.27 (30%) in RPBE. These are too few for a pass.", "A lower arrangement may exist. A fragment that is no step's reactant has seldom had such a start.", "Of 161 random states and tops on covered faces, a search twice as long from another seed found one lower by over 0.1 eV for 29 (18%), by 1.12 eV at most, and only a higher one for 25. It found one for 1 of the 2 that had none.", "In 14 random cases with no spin in the narrower cells, VASP's r²SCAN+rVV10 gave the saddles' heights over their two ends within 0.008 eV of this program's on average (1.0% of their mean size), and 0.04 eV at worst."], "search": "The learned potential PET-MAD relaxed 56 starts, and then 32 changes to the lowest. The starts brought the free molecule down onto the layer or into a hole in it, or took its poses from the clean face, so a lower form may lie behind a barrier. Another learned potential relaxed the lowest again. DFT relaxed 4 of the proposed structures.", "reaction": "RuO4(g) → RuO4*", "its_energy_eV": {"covered": {"rev-vdW-DF2": -3.69, "r²SCAN+rVV10": -4.43, "optB88-vdW": -4.15, "RPBE": -1.47, "range": "2.96 eV, 86% of their mean size (0.74 eV without RPBE)", "signs": "agree"}, "clean": {"rev-vdW-DF2": -4.74, "r²SCAN+rVV10": -5.44, "optB88-vdW": -5.25, "RPBE": -3.15}}, "rise_from_the_clean_face_eV": {"rev-vdW-DF2": 1.05, "r²SCAN+rVV10": 1.01, "optB88-vdW": 1.1, "RPBE": 1.68, "range": "0.67 eV, 55% of their mean size (0.09 eV without RPBE)", "signs": "agree"}, "entrance": "PET-MAD pressed the molecule through the layer onto the slab and lifted it off in several ways, and DFT relaxed only the highest point of the lowest one or two, with the height of its centre held and springs that keep its bonds from stretching far, which can raise it. A point whose layer then moved by over 0.8 Å is passed over, so the easiest way in may be lower. It lay 5.0 Å from the slab, and at -0.39 eV against the free molecule in rev-vdW-DF2. So no clear barrier over the gas was seen, but the potential may hide one further in. The layer moved by up to 0.4 Å in that relaxation, so a point further in may lie higher.", "in_rev-vdW-DF2": {"bonded": "Ru to 2 Ru and 2 Si; O to 1 Ru and 1 Si (×2); O to 1 Si (×2)", "bonded_on_the_clean_face": "Ru to 1 Ru and 3 Si; O to 1 Si (×4)", "bonds_to_the_slab_Å": {"Ru1–Ru(s)": [2.37, 3.13], "Ru1–Si(s)": [2.88, 2.88], "O2–Si(s)": [1.69], "O2–Ru(s)": [2.25], "O3–Si(s)": [1.69], "O3–Ru(s)": [2.23], "O4–Si(s)": [1.68], "O5–Si(s)": [1.67]}, "own_bonds_Å": {"Ru1–O2": 2.1, "Ru1–O3": 2.07, "Ru1–O4": 1.97, "Ru1–O5": 1.96}, "bader_charge_e": -3.85, "bader_charges_e": {"Ru1": 1.24, "O2": -1.28, "O3": -1.29, "O4": -1.26, "O5": -1.26}, "work_function_eV": {"the_layer_alone": 4.88, "with_it": 5.41}, "moment_of_the_cell_μB": 1.65, "to_the_nearest_spectators_Å": ["O3–I(l) 3.25", "O2–I(l) 3.32", "O5–I(l) 3.70"], "structure_Å": "Ru1 0.00 0.00 1.99; O2 0.21 -2.05 1.57; O3 -1.97 -0.47 1.55; O4 -0.50 1.90 2.22; O5 1.93 0.18 2.29; Si(s) -0.57 2.48 0.65; Si(s) 2.58 0.23 0.75; Ru(s) 0.27 0.29 -0.34; Ru(s) -1.40 -1.97 -0.01; Si(s) 1.17 -2.19 0.18; Si(s) -2.53 0.41 0.23; I(l) -4.83 0.50 2.73; I(l) 0.40 -5.29 2.28; I(l) 3.08 3.69 2.34"}, "notes_on_the_results": {"doubts": ["RuO4*, with the layer, moves an atom of the slab by about 0.82 Å, so it doesn't simply lie on the face as that was cut."]}, "run_times": ["a search for a fragment's layers with the learned potential PET-MAD (74 atoms): 927 s on 16 vCPUs (AMD EPYC).", "anneals by molecular dynamics, and relaxations with a learned potential, and not DFT (68 atoms): 90 s on one shared H100.", "relaxations with a learned potential, and not DFT, 2 runs (68 to 73 atoms): 1 to 2 s each on one shared H100.", "rev-vdW-DF2 relaxation of a slab in our DFT code, 9 runs (68 to 73 atoms): 54 to 768 s each on 16 vCPUs (AMD EPYC, Intel Xeon).", "rev-vdW-DF2 single point on a slab in our DFT code, with a search for lower electronic states, 6 runs (68 to 73 atoms): 17 to 436 s each on 16 vCPUs (AMD EPYC, Intel Xeon).", "a search for a fragment's poses with the learned potential PET-MAD (69 atoms): 802 s on 16 vCPUs (AMD EPYC).", "a search for a fragment's poses among spectators with the learned potential PET-MAD (73 atoms): 1,063 s on 16 vCPUs (Intel Xeon).", "r²SCAN+rVV10 single point on a slab in our DFT code, with a search for lower electronic states, 4 runs (68 to 73 atoms): 111 to 635 s each on 16 vCPUs (AMD EPYC, Intel Xeon).", "optB88-vdW single point on a slab in our DFT code, with a search for lower electronic states, 4 runs (68 to 73 atoms): 44 to 164 s each on 16 vCPUs (AMD EPYC, Intel Xeon).", "RPBE single point on a slab in our DFT code, with a search for lower electronic states, 4 runs (68 to 73 atoms): 34 to 193 s each on 16 vCPUs (AMD EPYC, Intel Xeon).", "rev-vdW-DF2 force constants of an adsorbate by finite differences in our DFT code (73 atoms): 592 s on 16 vCPUs (Intel Xeon).", "rev-vdW-DF2 relaxation with a molecule's height held in our DFT code, with the learned potential PET-MAD choosing the steps, 2 runs (73 atoms): 159 to 228 s each on 16 vCPUs (Intel Xeon)."]}